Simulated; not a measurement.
{"step": "COH* → OH* + C*", "face": "NiAl(100)", "about": "Part of a network of reactions for the thermal atomic layer deposition of NiAl on itself. The slab was cut from the crystal at rev-vdW-DF2's lattice (a = 2.881 Å), and is 8.6 Å thick, with its lowest 57% of atoms held and Al outermost. In rev-vdW-DF2 its surface energy is 26% above that of the lowest face that was tried, (110), at chemical potentials midway between those of the film's equilibria with its two neighbouring solids. In rev-vdW-DF2's tests of this slab with Cl, CO and an adatom, a finer k-mesh than the energies' moved an energy of adsorption by up to 0.02 eV (1.4%), a wider cell (where the site was the same) by 0.007 eV (0.4%), and more held layers by 0.03 eV (1.9%), where the percentages are of those energies' mean size.", "method": "Plane-wave PAW DFT in our DFT code. rev-vdW-DF2 made the structures and vibrations, from starts that learned potentials proposed, and r²SCAN+rVV10, optB88-vdW and RPBE are single points on those structures. optB88-vdW is close kin to rev-vdW-DF2, so their agreement shows little, and RPBE has no dispersion, so it binds large fragments too weakly. A star marks what is adsorbed. Each fragment is alone in its cell on a clean face, where a film that grows is crowded and rough. Energies are electronic, with no zero-point energy unless they say so. The slab is Al48Ni36, with its lowest 48 atoms held, in a cell of 1.00 nm² by 25 Å, with a dipole correction. Its k-mesh is 2×2 shifted for structures and 3×3 shifted for energies, which are extrapolated from a Gaussian smearing of 0.2 eV. Each energy had a search for lower electronic states. rev-vdW-DF2's also tested for a magnet, and the other methods have spin only where it found one. Wavenumbers are with the slab held still, so by the reduced mass the stretch of a bond to one of its atoms is too low, by up to about half where that atom is much the lighter. Reactants and products are each at their lowest found, and apart, from runs that aren't among those timed here. Atoms count as bonded within 1.22 times the sum of their covalent radii plus 0.1 Å, and hollows of different stacking aren't told apart.", "search": "The learned potential PET-MAD began 18 scans and 40 guesses with the bonds half made, and refined the lowest, which it also tried at 24 other places. Another learned potential climbed from 32 copies of the lowest tops. DFT tried 2 of the lowest paths, and a lower one may exist. Moves between sites and conformers are taken to be faster than the step. One calculator jumped between all these structures, which is the likely cause of any warning on its trajectory's energy.", "known_errors": ["Against 15 barriers of small molecules on Ru, Rh, Ir and NiAl, derived from measurements (three are those of functionals that match molecular beams, one of them RPBE), the mean absolute error was 0.41 eV (46% of the mean size) in rev-vdW-DF2, 0.50 (55%) in r²SCAN+rVV10, 0.35 (39%) in optB88-vdW and 0.16 (18%) in RPBE. On average rev-vdW-DF2 put the 7 from the gas 0.56 eV (77%) too low, the 5 splittings on the surface 0.29 eV (31%) too low and the 3 recombinations 0.28 eV (22%) too high. In rev-vdW-DF2, 29 differences between them of over 0.2 eV (0.87 on average) were 58% off, and 86% had the right sign. So rev-vdW-DF2 missed our pass mark (0.2 eV and 25%, with differences under 50% off and 85% right in sign). RPBE met it. Trends between faces are barely tested. No measured case had a halogen, a precursor or a large ligand, or was on Mo or a silicide.", "A random 162 steps were searched again on PET-MAD alone, about three times as hard and from another seed. In rev-vdW-DF2 its top was over 0.1 eV lower (about 14% of a typical barrier) in 24, and that much higher in 11. Only 10 of the lower ones were converged saddles that lead to the products, and those were at most 0.5 eV lower.", "As a test of the program alone, VASP made r²SCAN+rVV10 single points on the same structures for 1099 steps of smaller fragments without spin. Its barriers differed from our DFT code's by a mean 0.004 eV (0.6% of their mean size), and by at most 0.03."], "outcome": "The top is a saddle that was converged on DFT's forces, with a negative curvature along its mode. DFT relaxations from its two sides gave the structures before and after it. Those could stop at 0.05 eV/Å, so either may be a shelf and no true minimum.", "top_above_the_reactants_eV": {"rev-vdW-DF2": 0.32, "r²SCAN+rVV10": 0.22, "optB88-vdW": 0.34, "RPBE": 0.68, "range": "0.46 eV, 118% of their mean size (0.12 eV without RPBE)"}, "reaction_energy_eV": {"rev-vdW-DF2": -2.58, "r²SCAN+rVV10": -2.9, "optB88-vdW": -2.65, "RPBE": -2.3, "range": "0.60 eV, 23% of their mean size (0.32 eV without RPBE)", "signs": "agree"}, "rates": {"about": "By transition-state theory, at kT/h over the highest in free energy of the top and the two sides, with no tunnelling, diffusion or count of equivalent paths. Where two fragments meet, a constant is per site, and is to be multiplied by both coverages. The adsorbate's atoms vibrate harmonically on a rigid slab, with imaginary modes and those under 50 cm⁻¹ raised to that, which understates the entropy of what is loosely bound.", "°C": [200, 300, 400], "forward": {"rev-vdW-DF2_zero_point_change_to_the_top_eV": -0.01, "rev-vdW-DF2_prefactor_over_the_top_at_300_°C_per_s": "9.6e+11", "log10_rate_constant_per_s": {"rev-vdW-DF2": [8.7, 9.2, 9.6], "r²SCAN+rVV10": [9.7, 10.1, 10.4], "optB88-vdW": [8.4, 9.0, 9.5], "RPBE": [4.9, 6.1, 7.0], "range": [4.8, 4.0, 3.4], "range_without_RPBE": [1.3, 1.1, 0.9]}}, "backward": {"rev-vdW-DF2_zero_point_change_to_the_top_eV": -0.02, "rev-vdW-DF2_prefactor_over_the_top_at_300_°C_per_s": "7.2e+12", "log10_rate_constant_per_s": {"rev-vdW-DF2": [-17.9, -12.5, -8.7], "r²SCAN+rVV10": [-20.2, -14.4, -10.4], "optB88-vdW": [-18.9, -13.4, -9.4], "RPBE": [-18.7, -13.2, -9.3], "range": [2.3, 1.9, 1.7], "range_without_RPBE": [2.3, 1.9, 1.7]}}}, "in_rev-vdW-DF2": {"apart": {"COH*": "C to 4 Al", "C*": "C to 4 Al and 1 Ni", "OH*": "O to 2 Al"}, "along_the_path": {"before": {"eV_against_the_top_on_the_structures_mesh": -0.05, "parting_C1–O2_Å": 1.58, "bonded": "C to 3 Al and 1 Ni; O to 1 Al"}, "top": {"eV_against_the_top_on_the_structures_mesh": 0.0, "parting_C1–O2_Å": 1.63, "bonded": "C to 4 Al and 1 Ni; O to 2 Al"}, "after": {"eV_against_the_top_on_the_structures_mesh": -1.6, "parting_C1–O2_Å": 2.66, "bonded": "C to 4 Al and 1 Ni; O to 2 Al"}}, "at_the_top": {"bonds_to_the_slab_Å": {"C1–Al(s)": [1.94, 1.95, 2.49, 2.54], "C1–Ni(s)": [2.09], "O2–Al(s)": [2.03, 2.25]}, "own_bonds_Å": {"C1–O2": 1.63, "O2–H3": 0.98}, "bader_charge_e": -2.15, "bader_charges_e": {"C1": -1.48, "O2": -1.24, "H3": 0.58}, "work_function_eV": {"clean": 4.22, "with_it": 3.8}, "d_band_centre_of_the_bonded_atoms_when_clean_eV": -1.98, "largest_move_of_a_slab_atom_Å": 0.15, "wavenumbers_cm-1": "63 174 324 343 542 629 644 887 3508", "structure_Å": "C1 0.00 0.00 0.63; O2 0.88 1.13 1.40; H3 0.90 0.97 2.37; Ni(s) 0.24 0.40 -1.41; Al(s) -1.87 0.04 0.05; Al(s) -0.18 2.43 -0.09; Al(s) 2.25 0.81 -0.06; Al(s) 0.69 -1.72 0.03"}}, "doubts": ["Some of these results are doubtful; see the notes after them."], "notes_on_the_results": {"doubts": ["On a rigid slab the saddle has no imaginary mode, so its lowest one is left out of the rates."]}, "run_times": ["a search for a fragment's poses with the learned potential PET-MAD (87 atoms): 178 s on 16 vCPUs (AMD EPYC).", "a search for a step's saddles with the learned potential PET-MAD (87 atoms): 1,078 s on 16 vCPUs (Intel Xeon).", "rev-vdW-DF2 search for a saddle and its ends in our DFT code, with the learned potential PET-MAD choosing the steps (87 atoms): 2,066 s on 16 vCPUs (Intel Xeon).", "rev-vdW-DF2 relaxation of a slab in our DFT code (84 atoms): 53 s on 16 vCPUs (Intel Xeon).", "rev-vdW-DF2 single point on a slab in our DFT code, with a search for lower electronic states, 3 runs (84 to 87 atoms): 25 to 516 s each on 16 vCPUs (AMD EPYC, Intel Xeon).", "r²SCAN+rVV10 single point on a slab in our DFT code, with a search for lower electronic states, 2 runs (84 to 87 atoms): 117 to 214 s each on 16 vCPUs (AMD EPYC, Intel Xeon).", "optB88-vdW single point on a slab in our DFT code, with a search for lower electronic states, 2 runs (84 to 87 atoms): 37 to 41 s each on 16 vCPUs (AMD EPYC).", "RPBE single point on a slab in our DFT code, with a search for lower electronic states, 2 runs (84 to 87 atoms): 30 to 58 s each on 16 vCPUs (AMD EPYC, Intel Xeon).", "searches for saddles and their ends with a learned potential, and not DFT (87 atoms): 18 s on one shared H100.", "rev-vdW-DF2 force constants of an adsorbate by finite differences in our DFT code (87 atoms): 616 s on 16 vCPUs (Intel Xeon)."]}